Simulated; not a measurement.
{"formula": "C20H12Cl2N2Pd", "space_group": "P-1", "property": "electric field gradients and quadrupole couplings", "method": {"name": "r²SCAN+rVV10", "program": "dft", "known_error": "In our tests on 74 crystals, 83 quadrupole couplings of various elements lay typically 10% from the measured ones, and within 25% four times in five, though small ones can be far off."}, "notes": ["The gradients are for atoms at rest. Vzz is the tensor's principal value of largest size. A coupling is the size of eQVzz/h, for the isotope's tabulated quadrupole moment Q (Stone, IAEA, INDC(NDS)-0833, 2021). A site's number counts its element's sites in the structure's order.", "Our tests had no ²H, and no ¹⁴N in a molecule. Where water or a CH₃, NH₃ or NH₄ group turns, a measured coupling is an average, and can be far smaller.", "The remaining notes are on the crystal's structure and ground state.", "In a crystal of molecules, the gap in r²SCAN+rVV10 was typically 35 to 45% narrower than by G₀W₀ in our tests."], "caution": "Some of these results are doubtful; see the notes after them.", "values": {"sites": {"N1": {"Vzz_1e21_V_per_m2": -4.15, "asymmetry": 0.21, "isotope": "14N", "quadrupole_coupling_size_MHz": 2.05, "highest_NQR_line_MHz": 1.65}, "N2": {"Vzz_1e21_V_per_m2": -4.09, "asymmetry": 0.25, "isotope": "14N", "quadrupole_coupling_size_MHz": 2.02, "highest_NQR_line_MHz": 1.64}, "H1": {"Vzz_1e21_V_per_m2": 2.86, "asymmetry": 0.05, "isotope": "2H", "quadrupole_coupling_size_MHz": 0.198, "highest_NQR_line_MHz": 0.151}, "H2": {"Vzz_1e21_V_per_m2": 2.68, "asymmetry": 0.08, "isotope": "2H", "quadrupole_coupling_size_MHz": 0.185, "highest_NQR_line_MHz": 0.143}, "H3": {"Vzz_1e21_V_per_m2": 2.85, "asymmetry": 0.06, "isotope": "2H", "quadrupole_coupling_size_MHz": 0.197, "highest_NQR_line_MHz": 0.151}, "H4": {"Vzz_1e21_V_per_m2": 2.89, "asymmetry": 0.05, "isotope": "2H", "quadrupole_coupling_size_MHz": 0.2, "highest_NQR_line_MHz": 0.152}, "H5": {"Vzz_1e21_V_per_m2": 2.92, "asymmetry": 0.05, "isotope": "2H", "quadrupole_coupling_size_MHz": 0.201, "highest_NQR_line_MHz": 0.154}, "H6": {"Vzz_1e21_V_per_m2": 2.84, "asymmetry": 0.07, "isotope": "2H", "quadrupole_coupling_size_MHz": 0.196, "highest_NQR_line_MHz": 0.15}, "H7": {"Vzz_1e21_V_per_m2": 2.69, "asymmetry": 0.07, "isotope": "2H", "quadrupole_coupling_size_MHz": 0.186, "highest_NQR_line_MHz": 0.143}, "H8": {"Vzz_1e21_V_per_m2": 2.86, "asymmetry": 0.03, "isotope": "2H", "quadrupole_coupling_size_MHz": 0.198, "highest_NQR_line_MHz": 0.15}, "H9": {"Vzz_1e21_V_per_m2": 2.74, "asymmetry": 0.07, "isotope": "2H", "quadrupole_coupling_size_MHz": 0.189, "highest_NQR_line_MHz": 0.145}, "H10": {"Vzz_1e21_V_per_m2": 2.9, "asymmetry": 0.07, "isotope": "2H", "quadrupole_coupling_size_MHz": 0.2, "highest_NQR_line_MHz": 0.154}, "H11": {"Vzz_1e21_V_per_m2": 2.76, "asymmetry": 0.08, "isotope": "2H", "quadrupole_coupling_size_MHz": 0.191, "highest_NQR_line_MHz": 0.147}, "H12": {"Vzz_1e21_V_per_m2": 2.87, "asymmetry": 0.04, "isotope": "2H", "quadrupole_coupling_size_MHz": 0.198, "highest_NQR_line_MHz": 0.151}, "Pd": {"Vzz_1e21_V_per_m2": null}, "C1": {"Vzz_1e21_V_per_m2": 2.91, "asymmetry": 0.3}, "C2": {"Vzz_1e21_V_per_m2": -1.99, "asymmetry": 0.52}, "C3": {"Vzz_1e21_V_per_m2": -2.91, "asymmetry": 0.96}, "C4": {"Vzz_1e21_V_per_m2": 3.33, "asymmetry": 0.03}, "C5": {"Vzz_1e21_V_per_m2": -2.99, "asymmetry": 0.97}, "C6": {"Vzz_1e21_V_per_m2": 3.82, "asymmetry": 0.02}, "C7": {"Vzz_1e21_V_per_m2": -1.91, "asymmetry": 0.12}, "C8": {"Vzz_1e21_V_per_m2": 3.26, "asymmetry": 0.08}, "C9": {"Vzz_1e21_V_per_m2": 2.85, "asymmetry": 0.09}, "C10": {"Vzz_1e21_V_per_m2": 3.04, "asymmetry": 0.25}, "C11": {"Vzz_1e21_V_per_m2": 3.15, "asymmetry": 0.13}, "C12": {"Vzz_1e21_V_per_m2": -2.41, "asymmetry": 0.21}, "C13": {"Vzz_1e21_V_per_m2": -2.07, "asymmetry": 0.65}, "C14": {"Vzz_1e21_V_per_m2": 2.82, "asymmetry": 0.27}, "C15": {"Vzz_1e21_V_per_m2": 3.88, "asymmetry": 0.02}, "C16": {"Vzz_1e21_V_per_m2": 1.74, "asymmetry": 0.97}, "C17": {"Vzz_1e21_V_per_m2": -1.83, "asymmetry": 0.11}, "C18": {"Vzz_1e21_V_per_m2": 3.03, "asymmetry": 0.32}, "C19": {"Vzz_1e21_V_per_m2": -1.77, "asymmetry": 0.98}, "C20": {"Vzz_1e21_V_per_m2": -2.45, "asymmetry": 0.29}, "Cl1": {"Vzz_1e21_V_per_m2": 18.9, "asymmetry": 0.1, "Vzz_axis": "towards a neighbouring Pd", "isotope": "35Cl", "quadrupole_coupling_size_MHz": 37.4, "highest_NQR_line_MHz": 18.7}, "Cl2": {"Vzz_1e21_V_per_m2": 18.1, "asymmetry": 0.09, "Vzz_axis": "towards a neighbouring Pd", "isotope": "35Cl", "quadrupole_coupling_size_MHz": 35.8, "highest_NQR_line_MHz": 17.9}}}, "structure": {"cell": {"a": 7.304, "b": 8.323, "c": 15.015, "alpha": 80.11, "beta": 88.21, "gamma": 69.8}, "sites": [["N", "2i", 0.0296, 0.1361, 0.1905], ["N", "2i", 0.2151, 0.2086, 0.8524], ["H", "2i", 0.0341, 0.5343, 0.6958], ["H", "2i", 0.0399, 0.2719, 0.9596], ["H", "2i", 0.0486, 0.1657, 0.5334], ["H", "2i", 0.1611, 0.4101, 0.5403], ["H", "2i", 0.185, 0.4904, 0.9916], ["H", "2i", 0.2071, 0.9552, 0.43], ["H", "2i", 0.2436, 0.0468, 0.1006], ["H", "2i", 0.257, 0.4776, 0.2206], ["H", "2i", 0.4103, 0.2535, 0.119], ["H", "2i", 0.4359, 0.4452, 0.447], ["H", "2i", 0.4255, 0.6461, 0.2261], ["H", "2i", 0.4565, 0.5321, 0.8986], ["Pd", "2i", 0.0918, 0.0371, 0.8303], ["C", "2i", 0.0316, 0.3744, 0.2591], ["C", "2i", 0.0491, 0.751, 0.7515], ["C", "2i", 0.1559, 0.2989, 0.9199], ["C", "2i", 0.1673, 0.1803, 0.4916], ["C", "2i", 0.1887, 0.1412, 0.1455], ["C", "2i", 0.1957, 0.3797, 0.2119], ["C", "2i", 0.2137, 0.7638, 0.7035], ["C", "2i", 0.2318, 0.3182, 0.496], ["C", "2i", 0.2385, 0.4174, 0.9375], ["C", "2i", 0.2576, 0.0611, 0.4358], ["C", "2i", 0.2779, 0.2597, 0.1552], ["C", "2i", 0.355, 0.7695, 0.6601], ["C", "2i", 0.3624, 0.2303, 0.8], ["C", "2i", 0.3869, 0.3369, 0.4451], ["C", "2i", 0.3909, 0.4398, 0.8852], ["C", "2i", 0.416, 0.0763, 0.3844], ["C", "2i", 0.4249, 0.1303, 0.7311], ["C", "2i", 0.4542, 0.3453, 0.8161], ["C", "2i", 0.4834, 0.2158, 0.3898], ["C", "2i", 0.497, 0.0401, 0.6749], ["Cl", "2i", 0.0765, 0.7741, 0.297], ["Cl", "2i", 0.2494, 0.8524, 0.961]], "relaxed_in": "r²SCAN+rVV10", "starting_structure": "a measured one from the Crystallography Open Database"}, "ground_state": {"method": "r²SCAN+rVV10", "program": "dft", "energy_above_hull_meV_per_atom": 333, "magnetic_order": "none"}, "notes_on_the_results": {"notes": ["In 10²¹ V/m², Vzz comes out as −12.3 (asymmetry 0.04) at Pd. That isn't given as a value, since it's what is left of large parts that cancel, on which our codes have disagreed.", "By Löwdin's projections, Cl1's p orbital along the axis of Vzz holds 1.65 electrons, and the two across it 1.96 each on average; Cl2's p orbital along the axis of Vzz holds 1.65 electrons, and the two across it 1.96 each on average. These counts move charge from anions to cations, so they compare only between sites with like neighbours, and to about 0.03 electron. In our tests such counts followed large changes of a gradient, but not always those of about 10%.", "Where the asymmetry is near 1, Vzz's sign and axis say little."]}, "run_times": {"this_property": ["r²SCAN+rVV10 single point with electric field gradients (74 atoms, 60 k-points): 46 s on 16 vCPUs (Intel Xeon).", "r²SCAN+rVV10 single point (74 atoms, 60 k-points): 78 s on 16 vCPUs (Intel Xeon).", "Together these used 33 vCPU-minutes."]}}